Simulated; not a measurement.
{"formula": "Na3SrEu2BiSb2", "space_group": "Amm2", "property": "Mössbauer parameters", "of": {"nucleus": "121Sb"}, "method": {"name": "r²SCAN+rVV10", "program": "dft", "known_error": "In our tests its isomer shifts missed 16 measured ones by 0.5 mm/s on average, and its quadrupole couplings missed 83 measured ones of various elements, three of them Sb's, by 10% in the median."}, "notes": ["The parameters are for atoms at rest. Velocities are for the γ ray of 37.13 keV. The coupling is eQVzz, for the ground level's tabulated quadrupole moment Q of −543 mb (Stone, IAEA, INDC(NDS)-0833, 2021).", "The hyperfine field rests on the calculated magnetic order, leaves out its orbital and dipolar parts, and isn't given as a value. At Sb in Pd₂MnSb it was 15% too large (Phys. Rev. C 13, OSTI 7362589).", "The isomer shift is against InSb, from the density at the nucleus by a straight line that is fitted to the measured shifts of 16 sites. In our tests that line put InSb itself at +0.47 mm/s, and not at zero. How well it ranks similar crystals hasn't been tested.", "Spin–orbit coupling is left out, which can move the gradients at and beside Eu, Bi and Sb. In our tests it moved some heavy elements' by next to nothing, and Bi's in Bi₂Se₃ by over half.", "The gradients are those of the magnetic state, whose order, uneven filling of the orbitals or slight distortion can give a site a gradient or an asymmetry that the structure's symmetry forbids.", "The remaining notes are on the crystal's structure and ground state.", "r²SCAN can make the volume of a compound of divalent Eu 5% too small.", "r²SCAN puts europium's filled 4f states too high, so the real gap may be much wider than r²SCAN's.", "The ground state's two gaps alone don't show whether spin–orbit coupling has inverted the bands.", "With spin–orbit coupling a gap in r²SCAN+rVV10 is usually too narrow, unless the bands are inverted, so it needn't be nearer the real one than the gap without.", "r²SCAN+rVV10 can choose the wrong magnetic order, or give one to a crystal that really has none."], "caution": "The crystal's structure or ground state is in some doubt; see the notes after the results.", "values": {"sites": {"Sb": {"isomer_shift_mm_per_s": 1.49, "quadrupole_coupling_mm_per_s": -0.35, "Vzz_1e21_V_per_m2": 0.8, "asymmetry": 0.03, "Vzz_axis": "towards a neighbouring Na", "contact_hyperfine_field_T": null}}}, "structure": {"cell": {"a": 4.834, "b": 14.19, "c": 8.126}, "sites": [["Na", "2a", 0, 0, 0], ["Na", "4d", 0, 0.122, 0.3667], ["Sr", "2b", 0.5, 0, 0.6695], ["Eu", "4e", 0.5, 0.2109, 0.0356], ["Bi", "2b", 0.5, 0, 0.2408], ["Sb", "4d", 0, 0.1686, 0.7465]], "relaxed_in": "r²SCAN+rVV10", "starting_structure": "a calculated one from the Open Quantum Materials Database"}, "ground_state": {"method": "r²SCAN+rVV10", "program": "dft", "energy_above_hull_meV_per_atom": 3, "magnetic_order": "antiferromagnetic", "kind_of_order_is_decided_in_this_method": false}, "notes_on_the_results": {"notes": ["At Sb the calculation gives a contact hyperfine field of size 11.5 T.", "By Löwdin's projections, Sb's valence shell holds 1.52 s and 4.20 p electrons, of which the p orbital along the axis of Vzz holds 1.41 electrons, and the two across it 1.39 each on average. These counts move charge from anions to cations, so they compare only between sites with like neighbours, and to about 0.03 electron. In our tests an imbalance of under 0.2 electron followed the gradient poorly. In a few test crystals an s electron was worth about −19 mm/s of shift, and a p electron +1.", "The remaining notes are on the crystal's structure and ground state.", "The magnetic order is undecided, since the lowest states are too close to rank with confidence."]}, "run_times": {"this_property": ["r²SCAN+rVV10 single point with electric field gradients (18 atoms, 162 k-points, spin-polarised): 2.0 min on 16 vCPUs (Intel Xeon).", "r²SCAN+rVV10 single point (18 atoms, 162 k-points, spin-polarised): 1.7 min on 16 vCPUs (Intel Xeon).", "Together these used 59 vCPU-minutes."]}}